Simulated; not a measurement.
{"material": "amorphous Ti₀.₆Ga₀.₄O₁.₁N₀.₄₇ on GaN", "family": "amorphous insulators on GaN and silicon carbide", "design": {"channel": "GaN", "host": "Ti", "guest": "Ga", "share": 0.4, "nitrogen": 0.3}, "what": "one periodic stack of amorphous Ti₀.₆Ga₀.₄O₁.₁N₀.₄₇ and GaN(0001), with two interfaces", "formula": "Ga139Ti29H18N145O58", "method": "Quenched from the melt with the learned potential PET-MAD, and partly relaxed in r²SCAN with the channel's inner planes held. The barriers use this stack's line-up, HSE06 edges for the channel, and dielectric-dependent PBE0 edges for the vibrating glass. The channel is two mirrored halves, whose backs are capped with hydrogen and face each other across a gap.", "check_against_measurements": {"summary": "Barriers for holes were compared with 18 photoemission values from three groups, mostly of simple oxides on GaN. A change of insulator within one group's values was 0.63 eV off, against 1.03 eV for predicting no change, but among the metal oxides alone it was hardly better than predicting no change. Barriers for electrons failed the same check (1.6 eV off, no better than no change), and oxynitrides, the interface's own dipole and the other properties are unchecked.", "properties": {"barrier for holes": {"bar": "missed, with an error in a change of 0.63 eV, where 0.5 was allowed and predicting no change gives 1.03", "least_change_taken_as_resolved": "0.65 eV"}}, "failed": {"barrier for electrons": "an error in a change of 1.63 eV, against a bar of 0.50 and 1.60 for predicting no change"}}, "known_limit": "Against 12 measured cases on GaN and SiC, ten of this method's conduction edges were within about 0.8 eV, as often high as low. MgO's was about 3 eV too low, and that of an oxide of Al and Ti 1.5 eV too high. So a change in the barrier for electrons between insulators was no better than predicting none.", "caveats": ["By our own rule, a cell is partly crystallised if its cations' strongest Bragg peak is over half a perfect crystal's. Glassy ones have 0.15 to 0.4 of it, and some lie between.", "The hybrid's gaps of these glasses can miss those of real films by about 2 eV either way. Silica's is 9.9 eV against a measured 8.9 (Afanas'ev and Stesmans, 2000), and MgO's barriers on GaN are 2.3 eV for holes and 0.1 for electrons, against a measured 1.2 and 2.8 (Supardan and colleagues, 2019)."], "against_photoemission": "This very pair wasn't compared. In the check's TiO₂ on GaN, the insulator's conduction edge over the channel's valence edge is 0.53 eV above one group's measured value, and the barrier for holes is 0.34 eV above one group's measured value. Nitrogen moves the valence edge, and this design may miss by another amount.", "quench_ps": 13.8, "partly_crystallised": false, "strongest_bragg_peak_of_the_cations": 0.349, "barriers_ev": {"electrons": 0.649, "holes": -0.164}, "r2scan_gap_at_one_k_point_ev": 1.602, "largest_force_left_ev_angstrom": 0.285, "structure_from_learned_potential": {"lattice_angstrom": [[9.567, 5.524, 0.0], [-9.567, 5.524, 0.0], [0.0, 0.0, 45.976]], "sites_fractional": [["Ga", 0.0018, 0.5087, 0.6086], ["Ga", 0.1666, 0.8382, 0.6112], ["Ga", 0.0046, 0.0057, 0.608], ["Ga", 0.1699, 0.3404, 0.609], ["Ga", 0.3381, 0.6754, 0.6116], ["Ga", 0.3399, 0.1775, 0.6091], ["Ga", 0.5047, 0.5087, 0.6102], ["Ga", 0.6746, 0.8443, 0.6088], ["Ga", 0.5109, 0.0125, 0.6129], ["Ga", 0.6701, 0.343, 0.6092], ["Ga", 0.8364, 0.6729, 0.6087], ["Ga", 0.8399, 0.1783, 0.6118], ["N", 0.1729, 0.6756, 0.5964], ["N", 0.3387, 0.0063, 0.5988], ["N", 0.171, 0.1732, 0.5956], ["N", 0.3375, 0.5081, 0.5967], ["N", 0.505, 0.8436, 0.5971], ["N", 0.5035, 0.3429, 0.5952], ["N", 0.67, 0.6744, 0.596], ["N", 0.8389, 0.0106, 0.596], ["N", 0.673, 0.1763, 0.5967], ["N", 0.8357, 0.5072, 0.5945], ["N", 0.0039, 0.8389, 0.5953], ["N", 0.0039, 0.3413, 0.5957], ["Ga", 0.1678, 0.6678, 0.554], ["Ga", 0.3344, 0.0004, 0.5547], ["Ga", 0.1673, 0.1677, 0.5533], ["Ga", 0.3341, 0.5013, 0.554], ["Ga", 0.5002, 0.8348, 0.5543], ["Ga", 0.5007, 0.335, 0.5533], ["Ga", 0.6669, 0.6673, 0.5535], ["Ga", 0.8339, 0.0017, 0.5535], ["Ga", 0.6676, 0.1676, 0.5542], ["Ga", 0.8336, 0.5006, 0.5529], ["Ga", 0.0007, 0.8336, 0.5533], ["Ga", 0.9999, 0.3338, 0.5536], ["N", 0.0, 0.5, 0.5399], ["N", 0.1667, 0.8333, 0.5399], ["N", 0.0, 0.0, 0.5399], ["N", 0.1667, 0.3333, 0.5399], ["N", 0.3333, 0.6667, 0.5399], ["N", 0.3333, 0.1667, 0.5399], ["N", 0.5, 0.5, 0.5399], ["N", 0.6667, 0.8333, 0.5399], ["N", 0.5, 0.0, 0.5399], ["N", 0.6667, 0.3333, 0.5399], ["N", 0.8333, 0.6667, 0.5399], ["N", 0.8333, 0.1667, 0.5399], ["Ga", 0.0, 0.5, 0.4973], ["Ga", 0.1667, 0.8333, 0.4973], ["Ga", 0.0, 0.0, 0.4973], ["Ga", 0.1667, 0.3333, 0.4973], ["Ga", 0.3333, 0.6667, 0.4973], ["Ga", 0.3333, 0.1667, 0.4973], ["Ga", 0.5, 0.5, 0.4973], ["Ga", 0.6667, 0.8333, 0.4973], ["Ga", 0.5, 0.0, 0.4973], ["Ga", 0.6667, 0.3333, 0.4973], ["Ga", 0.8333, 0.6667, 0.4973], ["Ga", 0.8333, 0.1667, 0.4973], ["N", 0.1667, 0.6667, 0.4834], ["N", 0.3333, 1.0, 0.4834], ["N", 0.1667, 0.1667, 0.4834], ["N", 0.3333, 0.5, 0.4834], ["N", 0.5, 0.8333, 0.4834], ["N", 0.5, 0.3333, 0.4834], ["N", 0.6667, 0.6667, 0.4834], ["N", 0.8333, 1.0, 0.4834], ["N", 0.6667, 0.1667, 0.4834], ["N", 0.8333, 0.5, 0.4834], ["N", 0.0, 0.8333, 0.4834], ["N", 1.0, 0.3333, 0.4834], ["Ga", 0.1667, 0.6667, 0.4408], ["Ga", 0.3333, 1.0, 0.4408], ["Ga", 0.1667, 0.1667, 0.4408], ["Ga", 0.3333, 0.5, 0.4408], ["Ga", 0.5, 0.8333, 0.4408], ["Ga", 0.5, 0.3333, 0.4408], ["Ga", 0.6667, 0.6667, 0.4408], ["Ga", 0.8333, 1.0, 0.4408], ["Ga", 0.6667, 0.1667, 0.4408], ["Ga", 0.8333, 0.5, 0.4408], ["Ga", 0.0, 0.8333, 0.4408], ["Ga", 1.0, 0.3333, 0.4408], ["N", 0.0, 0.5, 0.4269], ["N", 0.1667, 0.8333, 0.4269], ["N", 0.0, 0.0, 0.4269], ["N", 0.1667, 0.3333, 0.4269], ["N", 0.3333, 0.6667, 0.4269], ["N", 0.3333, 0.1667, 0.4269], ["N", 0.5, 0.5, 0.4269], ["N", 0.6667, 0.8333, 0.4269], ["N", 0.5, 0.0, 0.4269], ["N", 0.6667, 0.3333, 0.4269], ["N", 0.8333, 0.6667, 0.4269], ["N", 0.8333, 0.1667, 0.4269], ["Ga", 0.0, 0.5, 0.3843], ["Ga", 0.1667, 0.8333, 0.3843], ["Ga", 0.0, 0.0, 0.3843], ["Ga", 0.1667, 0.3333, 0.3843], ["Ga", 0.3333, 0.6667, 0.3843], ["Ga", 0.3333, 0.1667, 0.3843], ["Ga", 0.5, 0.5, 0.3843], ["Ga", 0.6667, 0.8333, 0.3843], ["Ga", 0.5, 0.0, 0.3843], ["Ga", 0.6667, 0.3333, 0.3843], ["Ga", 0.8333, 0.6667, 0.3843], ["Ga", 0.8333, 0.1667, 0.3843], ["N", 0.1667, 0.6667, 0.3704], ["N", 0.3333, 1.0, 0.3704], ["N", 0.1667, 0.1667, 0.3704], ["N", 0.3333, 0.5, 0.3704], ["N", 0.5, 0.8333, 0.3704], ["N", 0.5, 0.3333, 0.3704], ["N", 0.6667, 0.6667, 0.3704], ["N", 0.8333, 1.0, 0.3704], ["N", 0.6667, 0.1667, 0.3704], ["N", 0.8333, 0.5, 0.3704], ["N", 0.0, 0.8333, 0.3704], ["N", 1.0, 0.3333, 0.3704], ["H", 0.3333, 1.0, 0.3482], ["H", 0.1667, 0.1667, 0.3482], ["H", 0.3333, 0.5, 0.3482], ["H", 0.5, 0.8333, 0.3482], ["H", 0.6667, 0.6667, 0.3482], ["H", 0.6667, 0.1667, 0.3482], ["H", 0.8333, 0.5, 0.3482], ["H", 0.0, 0.8333, 0.3482], ["H", 1.0, 0.3333, 0.3482], ["Ga", 0.9944, 0.495, 0.9987], ["Ga", 0.1706, 0.8337, 0.9984], ["Ga", 0.0045, 0.0024, 0.9974], ["Ga", 0.165, 0.3332, 0.0016], ["Ga", 0.3322, 0.66, 0.0008], ["Ga", 0.3325, 0.165, 0.0044], ["Ga", 0.4964, 0.4963, 0.0049], ["Ga", 0.6657, 0.8248, 0.9997], ["Ga", 0.4983, 0.9918, 0.9985], ["Ga", 0.6637, 0.3341, 0.9996], ["Ga", 0.8373, 0.669, 0.0011], ["Ga", 0.8297, 0.1576, 0.9984], ["N", 0.1643, 0.6636, 0.0125], ["N", 0.336, 0.9969, 0.014], ["N", 0.1646, 0.1662, 0.0147], ["N", 0.3299, 0.4972, 0.0163], ["N", 0.5002, 0.8279, 0.0141], ["N", 0.5014, 0.3309, 0.0157], ["N", 0.668, 0.6626, 0.0149], ["N", 0.8334, 0.9933, 0.0131], ["N", 0.6641, 0.1649, 0.0111], ["N", 0.8302, 0.4975, 0.0137], ["N", 0.0063, 0.8371, 0.0131], ["N", 0.9921, 0.3272, 0.0136], ["Ga", 0.1661, 0.6664, 0.0558], ["Ga", 0.3338, 0.9983, 0.0566], ["Ga", 0.1651, 0.1662, 0.0569], ["Ga", 0.3321, 0.4998, 0.0579], ["Ga", 0.5004, 0.8327, 0.0564], ["Ga", 0.5011, 0.3331, 0.0578], ["Ga", 0.6677, 0.6674, 0.0572], ["Ga", 0.8339, 0.9992, 0.0558], ["Ga", 0.6665, 0.1662, 0.0555], ["Ga", 0.8332, 0.4997, 0.0564], ["Ga", 0.0018, 0.835, 0.056], ["Ga", 0.9983, 0.3324, 0.0561], ["N", 0.0, 0.5, 0.0704], ["N", 0.1667, 0.8333, 0.0704], ["N", 0.0, 0.0, 0.0704], ["N", 0.1667, 0.3333, 0.0704], ["N", 0.3333, 0.6667, 0.0704], ["N", 0.3333, 0.1667, 0.0704], ["N", 0.5, 0.5, 0.0704], ["N", 0.6667, 0.8333, 0.0704], ["N", 0.5, 0.0, 0.0704], ["N", 0.6667, 0.3333, 0.0704], ["N", 0.8333, 0.6667, 0.0704], ["N", 0.8333, 0.1667, 0.0704], ["Ga", 0.0, 0.5, 0.113], ["Ga", 0.1667, 0.8333, 0.113], ["Ga", 0.0, 0.0, 0.113], ["Ga", 0.1667, 0.3333, 0.113], ["Ga", 0.3333, 0.6667, 0.113], ["Ga", 0.3333, 0.1667, 0.113], ["Ga", 0.5, 0.5, 0.113], ["Ga", 0.6667, 0.8333, 0.113], ["Ga", 0.5, 0.0, 0.113], ["Ga", 0.6667, 0.3333, 0.113], ["Ga", 0.8333, 0.6667, 0.113], ["Ga", 0.8333, 0.1667, 0.113], ["N", 0.1667, 0.6667, 0.1269], ["N", 0.3333, 1.0, 0.1269], ["N", 0.1667, 0.1667, 0.1269], ["N", 0.3333, 0.5, 0.1269], ["N", 0.5, 0.8333, 0.1269], ["N", 0.5, 0.3333, 0.1269], ["N", 0.6667, 0.6667, 0.1269], ["N", 0.8333, 1.0, 0.1269], ["N", 0.6667, 0.1667, 0.1269], ["N", 0.8333, 0.5, 0.1269], ["N", 0.0, 0.8333, 0.1269], ["N", 1.0, 0.3333, 0.1269], ["Ga", 0.1667, 0.6667, 0.1695], ["Ga", 0.3333, 1.0, 0.1695], ["Ga", 0.1667, 0.1667, 0.1695], ["Ga", 0.3333, 0.5, 0.1695], ["Ga", 0.5, 0.8333, 0.1695], ["Ga", 0.5, 0.3333, 0.1695], ["Ga", 0.6667, 0.6667, 0.1695], ["Ga", 0.8333, 1.0, 0.1695], ["Ga", 0.6667, 0.1667, 0.1695], ["Ga", 0.8333, 0.5, 0.1695], ["Ga", 0.0, 0.8333, 0.1695], ["Ga", 1.0, 0.3333, 0.1695], ["N", 0.0, 0.5, 0.1834], ["N", 0.1667, 0.8333, 0.1834], ["N", 0.0, 0.0, 0.1834], ["N", 0.1667, 0.3333, 0.1834], ["N", 0.3333, 0.6667, 0.1834], ["N", 0.3333, 0.1667, 0.1834], ["N", 0.5, 0.5, 0.1834], ["N", 0.6667, 0.8333, 0.1834], ["N", 0.5, 0.0, 0.1834], ["N", 0.6667, 0.3333, 0.1834], ["N", 0.8333, 0.6667, 0.1834], ["N", 0.8333, 0.1667, 0.1834], ["Ga", 0.0, 0.5, 0.226], ["Ga", 0.1667, 0.8333, 0.226], ["Ga", 0.0, 0.0, 0.226], ["Ga", 0.1667, 0.3333, 0.226], ["Ga", 0.3333, 0.6667, 0.226], ["Ga", 0.3333, 0.1667, 0.226], ["Ga", 0.5, 0.5, 0.226], ["Ga", 0.6667, 0.8333, 0.226], ["Ga", 0.5, 0.0, 0.226], ["Ga", 0.6667, 0.3333, 0.226], ["Ga", 0.8333, 0.6667, 0.226], ["Ga", 0.8333, 0.1667, 0.226], ["N", 0.1667, 0.6667, 0.2399], ["N", 0.3333, 1.0, 0.2399], ["N", 0.1667, 0.1667, 0.2399], ["N", 0.3333, 0.5, 0.2399], ["N", 0.5, 0.8333, 0.2399], ["N", 0.5, 0.3333, 0.2399], ["N", 0.6667, 0.6667, 0.2399], ["N", 0.8333, 1.0, 0.2399], ["N", 0.6667, 0.1667, 0.2399], ["N", 0.8333, 0.5, 0.2399], ["N", 0.0, 0.8333, 0.2399], ["N", 1.0, 0.3333, 0.2399], ["H", 0.3333, 1.0, 0.2621], ["H", 0.1667, 0.1667, 0.2621], ["H", 0.3333, 0.5, 0.2621], ["H", 0.5, 0.8333, 0.2621], ["H", 0.6667, 0.6667, 0.2621], ["H", 0.6667, 0.1667, 0.2621], ["H", 0.8333, 0.5, 0.2621], ["H", 0.0, 0.8333, 0.2621], ["H", 1.0, 0.3333, 0.2621], ["O", 0.6486, 0.2722, 0.8133], ["O", 0.0898, 0.6368, 0.7466], ["N", 0.5254, 0.9742, 0.803], ["O", 0.6844, 0.8528, 0.6498], ["O", 0.3512, 0.2256, 0.6484], ["O", 0.5101, 0.2269, 0.6988], ["Ga", 0.1574, 0.0327, 0.8186], ["O", 0.2616, 0.8047, 0.7009], ["N", 0.747, 0.7291, 0.7562], ["O", 0.9385, 0.3337, 0.7496], ["Ga", 0.0569, 0.6584, 0.8165], ["N", 0.9318, 0.4691, 0.8056], ["N", 0.1173, 0.5152, 0.6983], ["O", 0.519, 0.0159, 0.7117], ["O", 0.1962, 0.6249, 0.9136], ["O", 0.8618, 0.6808, 0.9611], ["N", 0.3508, 0.6905, 0.6534], ["Ti", 0.1063, 0.4508, 0.9382], ["O", 0.1543, 0.3531, 0.9624], ["Ga", 0.2597, 0.5303, 0.7866], ["N", 0.3431, 0.8083, 0.7568], ["N", 0.8503, 0.1899, 0.7961], ["O", 0.1548, 0.3266, 0.6495], ["Ti", 0.8027, 0.3304, 0.7796], ["Ti", 0.3293, 0.8006, 0.9359], ["O", 0.4741, 0.0813, 0.8586], ["N", 0.079, 0.8198, 0.7966], ["Ga", 0.3641, 0.1611, 0.8737], ["O", 0.6266, 0.9162, 0.7521], ["Ti", 0.9133, 0.3308, 0.8849], ["O", 0.0057, 0.9958, 0.6484], ["Ga", 0.8101, 0.6369, 0.729], ["O", 0.6447, 0.0505, 0.9046], ["N", 0.3773, 0.7677, 0.8582], ["Ti", 0.988, 0.3561, 0.8253], ["Ti", 0.6163, 0.4028, 0.8317], ["O", 0.8872, 0.8838, 0.6976], ["N", 0.344, 0.1597, 0.807], ["O", 0.085, 0.7175, 0.856], ["O", 0.6471, 0.3703, 0.9561], ["Ga", 0.0171, 0.3656, 0.668], ["O", 0.2269, 0.6565, 0.8068], ["Ti", 0.4667, 0.3356, 0.9419], ["N", 0.8603, 0.1841, 0.6536], ["O", 0.6615, 0.939, 0.8517], ["O", 0.6193, 0.2059, 0.7565], ["Ti", 0.5239, 0.7019, 0.6672], ["N", 0.6611, 0.3796, 0.6491], ["Ga", 0.9311, 0.8505, 0.7785], ["Ga", 0.3352, 0.1874, 0.7674], ["Ga", 0.31, 0.3777, 0.7341], ["N", 0.7955, 0.4722, 0.7481], ["O", 0.7393, 0.0204, 0.6989], ["Ga", 0.2033, 0.0247, 0.9397], ["O", 0.3364, 0.3517, 0.6948], ["N", 0.9703, 0.4848, 0.9574], ["Ti", 0.0524, 0.861, 0.8712], ["N", 0.4789, 0.389, 0.7533], ["Ga", 0.7589, 0.8748, 0.8734], ["O", 0.2174, 0.8677, 0.9577], ["Ti", 0.5585, 0.5817, 0.775], ["Ti", 0.1791, 0.8357, 0.7606], ["Ti", 0.1853, 0.6784, 0.6703], ["Ga", 0.7148, 0.0725, 0.8231], ["Ti", 0.4996, 0.9845, 0.7574], ["O", 0.6552, 0.7846, 0.9595], ["N", 0.8142, 0.9333, 0.9133], ["Ga", 0.9864, 0.8299, 0.6705], ["O", 0.4975, 0.9445, 0.9591], ["Ti", 0.2079, 0.2124, 0.6725], ["O", 0.6224, 0.6841, 0.8723], ["Ga", 0.1962, 0.64, 0.8721], ["Ti", 0.6106, 0.3438, 0.7344], ["Ti", 0.6434, 0.5504, 0.8847], ["Ti", 0.886, 0.8255, 0.9322], ["Ti", 0.4876, 0.9342, 0.8782], ["O", 0.4574, 0.645, 0.7984], ["N", 0.3126, 0.5366, 0.7474], ["O", 0.7481, 0.5239, 0.854], ["N", 0.0267, 0.0116, 0.9552], ["Ti", 0.8649, 0.0308, 0.6708], ["O", 0.9018, 0.0288, 0.7452], ["O", 0.5139, 0.5369, 0.6515], ["O", 0.0584, 0.8809, 0.912], ["N", 0.1867, 0.0346, 0.8588], ["Ti", 0.8333, 0.508, 0.6686], ["O", 0.3305, 0.6405, 0.96], ["Ga", 0.3457, 0.0173, 0.708], ["O", 0.1958, 0.0452, 0.6944], ["O", 0.3468, 0.9069, 0.905], ["Ti", 0.7222, 0.8782, 0.7282], ["O", 0.567, 0.7315, 0.7047], ["O", 0.4923, 0.3492, 0.8629], ["O", 0.6581, 0.497, 0.701], ["O", 0.3451, 0.176, 0.9136], ["O", 0.8305, 0.4208, 0.9052], ["O", 0.9003, 0.8554, 0.857], ["O", 0.1304, 0.3507, 0.8001], ["O", 0.0357, 0.1574, 0.6936], ["Ti", 0.6525, 0.1312, 0.6847], ["Ti", 0.2554, 0.6595, 0.7301], ["Ga", 0.468, 0.0991, 0.8171], ["O", 0.1384, 0.8168, 0.6518], ["Ti", 0.6518, 0.9546, 0.9345], ["N", 0.3304, 0.0269, 0.7495], ["O", 0.0403, 0.8755, 0.7421], ["O", 0.8476, 0.6746, 0.6489], ["O", 0.7942, 0.6435, 0.9107], ["N", 0.9937, 0.5133, 0.6497], ["Ti", 0.9509, 0.4627, 0.7255], ["Ga", 0.4907, 0.6345, 0.9419], ["Ga", 0.4203, 0.782, 0.8184], ["O", 0.8094, 0.3464, 0.6955], ["O", 0.3427, 0.18, 0.9644], ["O", 0.5546, 0.0572, 0.6526], ["N", 0.1761, 0.1976, 0.7496], ["O", 0.4931, 0.7821, 0.9177], ["N", 0.0074, 0.2873, 0.914], ["N", 0.062, 0.4544, 0.861], ["Ga", 0.953, 0.1176, 0.9342], ["O", 0.4619, 0.4736, 0.9654], ["O", 0.6173, 0.5245, 0.8039], ["Ti", 0.0013, 0.1669, 0.7775], ["O", 0.499, 0.4838, 0.9152], ["Ti", 0.8301, 0.5058, 0.9386], ["N", 0.0019, 0.0261, 0.7985], ["Ti", 0.5272, 0.3773, 0.6733], ["Ti", 0.0563, 0.041, 0.7244], ["O", 0.8031, 0.0993, 0.959], ["O", 0.9334, 0.6533, 0.699], ["O", 0.8362, 0.2223, 0.8518]]}, "structure_after_r2scan": {"lattice_angstrom": [[9.567, 5.524, 0.0], [-9.567, 5.524, 0.0], [0.0, 0.0, 45.976]], "sites_fractional": [["Ga", 0.9974, 0.5023, 0.6088], ["Ga", 0.1638, 0.8324, 0.6112], ["Ga", 0.0012, 0.0017, 0.6077], ["Ga", 0.1662, 0.3351, 0.6093], ["Ga", 0.3337, 0.6694, 0.6119], ["Ga", 0.3353, 0.1717, 0.6093], ["Ga", 0.5002, 0.5024, 0.6106], ["Ga", 0.6698, 0.838, 0.6091], ["Ga", 0.5064, 0.0067, 0.6129], ["Ga", 0.6653, 0.3377, 0.6099], ["Ga", 0.8336, 0.668, 0.6096], ["Ga", 0.8359, 0.1718, 0.6118], ["N", 0.1688, 0.6698, 0.5964], ["N", 0.335, 0.0014, 0.5986], ["N", 0.1678, 0.1691, 0.5954], ["N", 0.3339, 0.5028, 0.5967], ["N", 0.5011, 0.8382, 0.5972], ["N", 0.4991, 0.3375, 0.5954], ["N", 0.667, 0.6689, 0.5964], ["N", 0.8345, 0.0044, 0.5959], ["N", 0.6692, 0.1715, 0.5969], ["N", 0.8317, 0.5026, 0.5949], ["N", 0.0008, 0.8343, 0.5956], ["N", 0.0006, 0.3359, 0.5958], ["Ga", 0.1674, 0.6671, 0.5541], ["Ga", 0.3339, 0.9998, 0.5548], ["Ga", 0.1671, 0.1674, 0.5533], ["Ga", 0.3336, 0.5007, 0.5542], ["Ga", 0.4996, 0.8342, 0.5545], ["Ga", 0.5003, 0.3344, 0.5535], ["Ga", 0.6667, 0.6666, 0.5539], ["Ga", 0.8332, 0.0011, 0.5536], ["Ga", 0.6672, 0.1672, 0.5544], ["Ga", 0.8329, 0.5002, 0.5533], ["Ga", 0.0002, 0.8328, 0.5535], ["Ga", 0.9996, 0.3332, 0.5537], ["N", 0.0, 0.5, 0.5399], ["N", 0.1667, 0.8333, 0.5399], ["N", 0.0, 0.0, 0.5399], ["N", 0.1667, 0.3333, 0.5399], ["N", 0.3333, 0.6667, 0.5399], ["N", 0.3333, 0.1667, 0.5399], ["N", 0.5, 0.5, 0.5399], ["N", 0.6667, 0.8333, 0.5399], ["N", 0.5, 0.0, 0.5399], ["N", 0.6667, 0.3333, 0.5399], ["N", 0.8333, 0.6667, 0.5399], ["N", 0.8333, 0.1667, 0.5399], ["Ga", 0.0, 0.5, 0.4973], ["Ga", 0.1667, 0.8333, 0.4973], ["Ga", 0.0, 0.0, 0.4973], ["Ga", 0.1667, 0.3333, 0.4973], ["Ga", 0.3333, 0.6667, 0.4973], ["Ga", 0.3333, 0.1667, 0.4973], ["Ga", 0.5, 0.5, 0.4973], ["Ga", 0.6667, 0.8333, 0.4973], ["Ga", 0.5, 0.0, 0.4973], ["Ga", 0.6667, 0.3333, 0.4973], ["Ga", 0.8333, 0.6667, 0.4973], ["Ga", 0.8333, 0.1667, 0.4973], ["N", 0.1667, 0.6667, 0.4834], ["N", 0.3333, 1.0, 0.4834], ["N", 0.1667, 0.1667, 0.4834], ["N", 0.3333, 0.5, 0.4834], ["N", 0.5, 0.8333, 0.4834], ["N", 0.5, 0.3333, 0.4834], ["N", 0.6667, 0.6667, 0.4834], ["N", 0.8333, 1.0, 0.4834], ["N", 0.6667, 0.1667, 0.4834], ["N", 0.8333, 0.5, 0.4834], ["N", 0.0, 0.8333, 0.4834], ["N", 1.0, 0.3333, 0.4834], ["Ga", 0.1667, 0.6667, 0.4408], ["Ga", 0.3333, 1.0, 0.4408], ["Ga", 0.1667, 0.1667, 0.4408], ["Ga", 0.3333, 0.5, 0.4408], ["Ga", 0.5, 0.8333, 0.4408], ["Ga", 0.5, 0.3333, 0.4408], ["Ga", 0.6667, 0.6667, 0.4408], ["Ga", 0.8333, 1.0, 0.4408], ["Ga", 0.6667, 0.1667, 0.4408], ["Ga", 0.8333, 0.5, 0.4408], ["Ga", 0.0, 0.8333, 0.4408], ["Ga", 1.0, 0.3333, 0.4408], ["N", 0.0, 0.5, 0.4269], ["N", 0.1667, 0.8333, 0.4269], ["N", 0.0, 0.0, 0.4269], ["N", 0.1667, 0.3333, 0.4269], ["N", 0.3333, 0.6667, 0.4269], ["N", 0.3333, 0.1667, 0.4269], ["N", 0.5, 0.5, 0.4269], ["N", 0.6667, 0.8333, 0.4269], ["N", 0.5, 0.0, 0.4269], ["N", 0.6667, 0.3333, 0.4269], ["N", 0.8333, 0.6667, 0.4269], ["N", 0.8333, 0.1667, 0.4269], ["Ga", 0.0, 0.5, 0.3843], ["Ga", 0.1667, 0.8333, 0.3843], ["Ga", 0.0, 0.0, 0.3843], ["Ga", 0.1667, 0.3333, 0.3843], ["Ga", 0.3333, 0.6667, 0.3843], ["Ga", 0.3333, 0.1667, 0.3843], ["Ga", 0.5, 0.5, 0.3843], ["Ga", 0.6667, 0.8333, 0.3843], ["Ga", 0.5, 0.0, 0.3843], ["Ga", 0.6667, 0.3333, 0.3843], ["Ga", 0.8333, 0.6667, 0.3843], ["Ga", 0.8333, 0.1667, 0.3843], ["N", 0.1667, 0.6667, 0.3704], ["N", 0.3333, 1.0, 0.3704], ["N", 0.1667, 0.1667, 0.3704], ["N", 0.3333, 0.5, 0.3704], ["N", 0.5, 0.8333, 0.3704], ["N", 0.5, 0.3333, 0.3704], ["N", 0.6667, 0.6667, 0.3704], ["N", 0.8333, 1.0, 0.3704], ["N", 0.6667, 0.1667, 0.3704], ["N", 0.8333, 0.5, 0.3704], ["N", 0.0, 0.8333, 0.3704], ["N", 1.0, 0.3333, 0.3704], ["H", 0.3333, 1.0, 0.3482], ["H", 0.1667, 0.1667, 0.3482], ["H", 0.3333, 0.5, 0.3482], ["H", 0.5, 0.8333, 0.3482], ["H", 0.6667, 0.6667, 0.3482], ["H", 0.6667, 0.1667, 0.3482], ["H", 0.8333, 0.5, 0.3482], ["H", 0.0, 0.8333, 0.3482], ["H", 1.0, 0.3333, 0.3482], ["Ga", 0.9931, 0.4948, 0.9989], ["Ga", 0.1687, 0.8329, 0.9992], ["Ga", 0.0029, 0.0013, 0.998], ["Ga", 0.1646, 0.3339, 0.0009], ["Ga", 0.3311, 0.6629, 0.0022], ["Ga", 0.3318, 0.1643, 0.0034], ["Ga", 0.4962, 0.4963, 0.0006], ["Ga", 0.6646, 0.8275, 0.0013], ["Ga", 0.4966, 0.9923, 0.9985], ["Ga", 0.6636, 0.3323, 0.9999], ["Ga", 0.8334, 0.6666, 0.001], ["Ga", 0.8289, 0.1576, 0.9987], ["N", 0.1621, 0.6631, 0.0133], ["N", 0.3345, 0.9969, 0.0144], ["N", 0.1649, 0.1671, 0.0144], ["N", 0.3328, 0.4975, 0.015], ["N", 0.4991, 0.8304, 0.015], ["N", 0.4997, 0.3334, 0.0146], ["N", 0.6639, 0.6604, 0.0144], ["N", 0.8335, 0.9945, 0.0139], ["N", 0.6634, 0.1635, 0.0119], ["N", 0.8294, 0.4974, 0.0142], ["N", 0.0031, 0.8345, 0.0133], ["N", 0.9927, 0.3274, 0.0136], ["Ga", 0.1654, 0.6663, 0.0561], ["Ga", 0.3338, 0.9987, 0.0566], ["Ga", 0.1654, 0.1666, 0.0566], ["Ga", 0.3334, 0.4995, 0.057], ["Ga", 0.5002, 0.8335, 0.0568], ["Ga", 0.5007, 0.3342, 0.0569], ["Ga", 0.6663, 0.6658, 0.0567], ["Ga", 0.8341, 0.9996, 0.0561], ["Ga", 0.6662, 0.166, 0.0555], ["Ga", 0.833, 0.4997, 0.0564], ["Ga", 0.001, 0.8343, 0.0559], ["Ga", 0.9985, 0.3324, 0.056], ["N", 0.0, 0.5, 0.0704], ["N", 0.1667, 0.8333, 0.0704], ["N", 0.0, 0.0, 0.0704], ["N", 0.1667, 0.3333, 0.0704], ["N", 0.3333, 0.6667, 0.0704], ["N", 0.3333, 0.1667, 0.0704], ["N", 0.5, 0.5, 0.0704], ["N", 0.6667, 0.8333, 0.0704], ["N", 0.5, 0.0, 0.0704], ["N", 0.6667, 0.3333, 0.0704], ["N", 0.8333, 0.6667, 0.0704], ["N", 0.8333, 0.1667, 0.0704], ["Ga", 0.0, 0.5, 0.113], ["Ga", 0.1667, 0.8333, 0.113], ["Ga", 0.0, 0.0, 0.113], ["Ga", 0.1667, 0.3333, 0.113], ["Ga", 0.3333, 0.6667, 0.113], ["Ga", 0.3333, 0.1667, 0.113], ["Ga", 0.5, 0.5, 0.113], ["Ga", 0.6667, 0.8333, 0.113], ["Ga", 0.5, 0.0, 0.113], ["Ga", 0.6667, 0.3333, 0.113], ["Ga", 0.8333, 0.6667, 0.113], ["Ga", 0.8333, 0.1667, 0.113], ["N", 0.1667, 0.6667, 0.1269], ["N", 0.3333, 1.0, 0.1269], ["N", 0.1667, 0.1667, 0.1269], ["N", 0.3333, 0.5, 0.1269], ["N", 0.5, 0.8333, 0.1269], ["N", 0.5, 0.3333, 0.1269], ["N", 0.6667, 0.6667, 0.1269], ["N", 0.8333, 1.0, 0.1269], ["N", 0.6667, 0.1667, 0.1269], ["N", 0.8333, 0.5, 0.1269], ["N", 0.0, 0.8333, 0.1269], ["N", 1.0, 0.3333, 0.1269], ["Ga", 0.1667, 0.6667, 0.1695], ["Ga", 0.3333, 1.0, 0.1695], ["Ga", 0.1667, 0.1667, 0.1695], ["Ga", 0.3333, 0.5, 0.1695], ["Ga", 0.5, 0.8333, 0.1695], ["Ga", 0.5, 0.3333, 0.1695], ["Ga", 0.6667, 0.6667, 0.1695], ["Ga", 0.8333, 1.0, 0.1695], ["Ga", 0.6667, 0.1667, 0.1695], ["Ga", 0.8333, 0.5, 0.1695], ["Ga", 0.0, 0.8333, 0.1695], ["Ga", 1.0, 0.3333, 0.1695], ["N", 0.0, 0.5, 0.1834], ["N", 0.1667, 0.8333, 0.1834], ["N", 0.0, 0.0, 0.1834], ["N", 0.1667, 0.3333, 0.1834], ["N", 0.3333, 0.6667, 0.1834], ["N", 0.3333, 0.1667, 0.1834], ["N", 0.5, 0.5, 0.1834], ["N", 0.6667, 0.8333, 0.1834], ["N", 0.5, 0.0, 0.1834], ["N", 0.6667, 0.3333, 0.1834], ["N", 0.8333, 0.6667, 0.1834], ["N", 0.8333, 0.1667, 0.1834], ["Ga", 0.0, 0.5, 0.226], ["Ga", 0.1667, 0.8333, 0.226], ["Ga", 0.0, 0.0, 0.226], ["Ga", 0.1667, 0.3333, 0.226], ["Ga", 0.3333, 0.6667, 0.226], ["Ga", 0.3333, 0.1667, 0.226], ["Ga", 0.5, 0.5, 0.226], ["Ga", 0.6667, 0.8333, 0.226], ["Ga", 0.5, 0.0, 0.226], ["Ga", 0.6667, 0.3333, 0.226], ["Ga", 0.8333, 0.6667, 0.226], ["Ga", 0.8333, 0.1667, 0.226], ["N", 0.1667, 0.6667, 0.2399], ["N", 0.3333, 1.0, 0.2399], ["N", 0.1667, 0.1667, 0.2399], ["N", 0.3333, 0.5, 0.2399], ["N", 0.5, 0.8333, 0.2399], ["N", 0.5, 0.3333, 0.2399], ["N", 0.6667, 0.6667, 0.2399], ["N", 0.8333, 1.0, 0.2399], ["N", 0.6667, 0.1667, 0.2399], ["N", 0.8333, 0.5, 0.2399], ["N", 0.0, 0.8333, 0.2399], ["N", 1.0, 0.3333, 0.2399], ["H", 0.3333, 1.0, 0.2621], ["H", 0.1667, 0.1667, 0.2621], ["H", 0.3333, 0.5, 0.2621], ["H", 0.5, 0.8333, 0.2621], ["H", 0.6667, 0.6667, 0.2621], ["H", 0.6667, 0.1667, 0.2621], ["H", 0.8333, 0.5, 0.2621], ["H", 0.0, 0.8333, 0.2621], ["H", 1.0, 0.3333, 0.2621], ["O", 0.6211, 0.2402, 0.8126], ["O", 0.0647, 0.6072, 0.7474], ["N", 0.5044, 0.9417, 0.8035], ["O", 0.6753, 0.8413, 0.6499], ["O", 0.3395, 0.2093, 0.6487], ["O", 0.4951, 0.201, 0.6987], ["Ga", 0.1271, 0.9824, 0.8182], ["O", 0.2383, 0.7765, 0.702], ["N", 0.7232, 0.7011, 0.7556], ["O", 0.9116, 0.3057, 0.7495], ["Ga", 0.0316, 0.6239, 0.8172], ["N", 0.9084, 0.4351, 0.806], ["N", 0.099, 0.493, 0.6988], ["O", 0.4976, 0.9856, 0.7113], ["O", 0.1886, 0.6125, 0.9143], ["O", 0.8413, 0.6709, 0.9609], ["N", 0.3401, 0.6757, 0.6537], ["Ti", 0.0914, 0.4373, 0.9369], ["O", 0.1585, 0.3616, 0.962], ["Ga", 0.236, 0.4971, 0.7871], ["N", 0.3179, 0.7759, 0.7583], ["N", 0.8295, 0.1592, 0.7971], ["O", 0.1466, 0.3143, 0.6497], ["Ti", 0.7793, 0.2954, 0.7792], ["Ti", 0.3154, 0.7968, 0.9366], ["O", 0.4517, 0.0462, 0.8584], ["N", 0.0523, 0.7844, 0.7971], ["Ga", 0.3387, 0.1271, 0.8723], ["O", 0.6045, 0.8872, 0.7524], ["Ti", 0.8942, 0.3047, 0.8846], ["O", 0.0049, 0.9943, 0.648], ["Ga", 0.7781, 0.601, 0.7294], ["O", 0.64, 0.049, 0.9046], ["N", 0.3604, 0.7406, 0.859], ["Ti", 0.9683, 0.3256, 0.8251], ["Ti", 0.5931, 0.3733, 0.8305], ["O", 0.8767, 0.8671, 0.6963], ["N", 0.3101, 0.1102, 0.8063], ["O", 0.0654, 0.6875, 0.8569], ["O", 0.6483, 0.3565, 0.9589], ["Ga", 0.0044, 0.3488, 0.6684], ["O", 0.2018, 0.6195, 0.8087], ["Ti", 0.478, 0.3247, 0.9393], ["N", 0.8541, 0.1699, 0.6532], ["O", 0.6444, 0.913, 0.854], ["O", 0.5961, 0.1731, 0.7569], ["Ti", 0.514, 0.6875, 0.667], ["N", 0.6511, 0.3701, 0.6497], ["Ga", 0.9025, 0.8135, 0.7782], ["Ga", 0.3087, 0.1517, 0.7676], ["Ga", 0.2869, 0.3467, 0.7349], ["N", 0.7661, 0.4388, 0.7492], ["O", 0.7257, 0.0041, 0.6994], ["Ga", 0.2033, 0.0263, 0.9394], ["O", 0.3178, 0.3219, 0.6958], ["N", 0.9635, 0.4798, 0.9581], ["Ti", 0.0302, 0.826, 0.8738], ["N", 0.4528, 0.3572, 0.755], ["Ga", 0.7415, 0.8525, 0.8767], ["O", 0.2074, 0.8599, 0.9587], ["Ti", 0.5345, 0.5511, 0.775], ["Ti", 0.1548, 0.8054, 0.7606], ["Ti", 0.1727, 0.6594, 0.6704], ["Ga", 0.6921, 0.041, 0.8237], ["Ti", 0.4737, 0.9509, 0.7579], ["O", 0.6487, 0.7954, 0.9617], ["N", 0.8084, 0.9237, 0.9152], ["Ga", 0.9921, 0.8357, 0.6692], ["O", 0.4912, 0.9501, 0.9591], ["Ti", 0.1886, 0.1921, 0.6718], ["O", 0.6098, 0.6623, 0.8835], ["Ga", 0.1787, 0.6129, 0.8723], ["Ti", 0.5842, 0.3107, 0.7356], ["Ti", 0.696, 0.5657, 0.8839], ["Ti", 0.8934, 0.826, 0.9336], ["Ti", 0.4737, 0.9061, 0.8784], ["O", 0.4327, 0.6128, 0.7987], ["N", 0.2854, 0.5043, 0.7478], ["O", 0.7391, 0.4956, 0.8519], ["N", 0.0245, 0.008, 0.9564], ["Ti", 0.8495, 0.016, 0.6714], ["O", 0.8808, 0.0019, 0.7453], ["O", 0.5025, 0.5227, 0.6517], ["O", 0.0659, 0.8895, 0.9132], ["N", 0.1583, 0.9947, 0.859], ["Ti", 0.825, 0.4949, 0.6684], ["O", 0.3309, 0.653, 0.9621], ["Ga", 0.325, 0.988, 0.7076], ["O", 0.1716, 0.0112, 0.6933], ["O", 0.3362, 0.8956, 0.9052], ["Ti", 0.7029, 0.8542, 0.7287], ["O", 0.5524, 0.7105, 0.7044], ["O", 0.4516, 0.3016, 0.8552], ["O", 0.6278, 0.4703, 0.7029], ["O", 0.3383, 0.1647, 0.9123], ["O", 0.8272, 0.4075, 0.9056], ["O", 0.865, 0.8027, 0.8604], ["O", 0.107, 0.3165, 0.8002], ["O", 0.0227, 0.1394, 0.6942], ["Ti", 0.6319, 0.1102, 0.686], ["Ti", 0.2289, 0.6265, 0.7309], ["Ga", 0.4443, 0.0666, 0.8172], ["O", 0.1341, 0.8035, 0.6516], ["Ti", 0.647, 0.9623, 0.9354], ["N", 0.3091, 0.9959, 0.7488], ["O", 0.0192, 0.851, 0.7431], ["O", 0.8498, 0.6692, 0.6499], ["O", 0.8489, 0.6572, 0.9088], ["N", 0.985, 0.4992, 0.6497], ["Ti", 0.9251, 0.4364, 0.7254], ["Ga", 0.4867, 0.6549, 0.9448], ["Ga", 0.3954, 0.7501, 0.8185], ["O", 0.7915, 0.3212, 0.6949], ["O", 0.3446, 0.1722, 0.9639], ["O", 0.5415, 0.041, 0.6528], ["N", 0.1527, 0.1659, 0.7502], ["O", 0.4881, 0.7847, 0.9178], ["N", 0.9956, 0.272, 0.9146], ["N", 0.044, 0.4262, 0.8619], ["Ga", 0.9449, 0.1046, 0.9341], ["O", 0.4737, 0.4843, 0.958], ["O", 0.6014, 0.5049, 0.8039], ["Ti", 0.9785, 0.1303, 0.7785], ["O", 0.5762, 0.4249, 0.9093], ["Ti", 0.8243, 0.4947, 0.9381], ["N", 0.9722, 0.987, 0.7993], ["Ti", 0.5101, 0.3559, 0.674], ["Ti", 0.0355, 0.0139, 0.7245], ["O", 0.8002, 0.1002, 0.9597], ["O", 0.9059, 0.6094, 0.7018], ["O", 0.8181, 0.1939, 0.8522]]}, "definitions": "The barrier for holes is the channel's valence edge less the insulator's, and that for electrons is the insulator's conduction edge less the channel's. By our own rule, the glass's valence edge passes over one filled level for every 20 anions, which in oxides usually puts it 0.2 to 0.7 eV under the highest, and with nitrogen can put it further. Its conduction edge passes over up to as many empty levels that are spread over fewer than ten atoms.", "run_times": ["r²SCAN and HSE06 on the channel's crystal (4 atoms): 11 s on 16 vCPUs (Intel Xeon).", "melt, quench and vibrations of the glass with PET-MAD, 6 runs (115 atoms): 1,394 to 2,117 s each on 4 vCPUs (AMD EPYC, Intel Xeon).", "r²SCAN relaxation of the glass in the DFT code, 6 runs (115 atoms): 445 to 1,252 s each on 16 vCPUs (AMD EPYC, Intel Xeon).", "levels of the glass in the DFT code, once with HSE06 and twice with dielectric-dependent PBE0, 6 runs (115 atoms): 505 to 1,079 s each on 16 vCPUs (AMD EPYC, Intel Xeon).", "melt and quench of the insulator on the channel with PET-MAD, 10 runs (299 atoms): 1,449 to 1,948 s each on 16 vCPUs (AMD EPYC).", "r²SCAN relaxation of the stack in the DFT code, 10 runs (389 atoms): 359 to 1,301 s each on 16 vCPUs (AMD EPYC, Intel Xeon)."]}